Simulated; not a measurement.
{"formula": "K3TlCl6", "space_group": "P2_1/c", "property": "effective masses", "method": {"name": "r²SCAN+rVV10 without spin–orbit coupling or phonons, as the bare bands' conductivity masses, averaged over each edge's carriers at 300 K", "program": "The DFT code and BoltzTraP2 26.3.1", "known_error": "We have no test on bands as narrow as its holes', whose masses depend strongly on the functional, and whose real carriers often hop as small polarons, while in our tests the electrons' masses of 12 semiconductors were 8% off HSE06's."}, "notes": ["A carrier's mass is the harmonic mean over directions.", "The distance to the next band is the least at one k-point, among the states within 0.1 eV of the edge.", "A density-of-states mass gives the effective density of states at 300 K, and can lie under the conductivity mass where a band isn't parabolic.", "Coordinates of k are in the reciprocal axes of the conventional cell.", "The remaining notes are on the crystal's structure and ground state.", "The gap of a halide in r²SCAN+rVV10 is typically 25 to 35% too narrow, by our tests."], "structure": {"cell": {"a": 7.176, "b": 7.871, "c": 12.504, "beta": 123.5}, "sites": [["K", "2a", 0, 0, 0], ["K", "4e", 0.2126, 0.0877, 0.7478], ["Tl", "2d", 0.5, 0, 0.5], ["Cl", "4e", 0.1471, 0.1696, 0.4448], ["Cl", "4e", 0.2699, 0.716, 0.4286], ["Cl", "4e", 0.4017, 0.0509, 0.2698]], "relaxed_in": "r²SCAN+rVV10", "starting_structure": "a calculated one from the Open Quantum Materials Database"}, "values": {"electron_mass_mₑ": 1.9, "electron_masses_by_direction_mₑ": {"along b": 1.6, "at 11° from c": 1.9, "at 11° from the normal to the bc plane": 2.3}, "electron_density_of_states_mass_mₑ": 1.6, "effective_density_of_conduction_states_at_300_K_per_cm3": 4.9e+19, "conduction_bottom_at": "Γ", "distance_to_the_next_conduction_band_eV": 0.04, "hole_mass_mₑ": 14, "hole_masses_by_direction_mₑ": {"at 3° from the normal to the ab plane": 6.3, "across that direction": 32}, "hole_density_of_states_mass_mₑ": 15, "effective_density_of_valence_states_at_300_K_per_cm3": 1.4e+21, "valence_top_at": "zone-boundary point k = (0.5, 0, 0)", "distance_to_the_next_valence_band_eV": 0.0}, "ground_state": {"method": "r²SCAN+rVV10", "program": "dft", "energy_above_hull_meV_per_atom": 16, "magnetic_order": "none"}, "notes_on_the_results": {"notes": ["The remaining notes are on the crystal's structure and ground state.", "The crystal lies 16 meV per atom above another structure of this formula, one built by analogy with a form of K₃YCl₆, in space group P2_1/c too but with its atoms arranged differently."]}, "run_times": {"this_property": ["r²SCAN+rVV10 single point with band energies, 5 runs (20 atoms, 24 k-points): from 7 s (bands at 33 k-points) to 43 s (bands at 320 k-points) on 16 vCPUs, summing to 2.4 min.", "BoltzTraP2, band interpolation and Boltzmann transport (20 atoms, 19 bands, 295 irreducible k-points): 8 s on 4 vCPUs (AMD EPYC).", "Together these used 39 vCPU-minutes."]}}